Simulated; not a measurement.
{"formula": "ZrN", "space_group": "Fm-3m", "property": "thermal expansion", "method": {"name": "the quasi-harmonic approximation to first order (Grüneisen's relation), by finite displacements in r²SCAN", "program": "The DFT code for the forces and stresses, with our own scripts for the phonons and their sums", "known_error": "In our test of r²SCAN on 24 metals, mostly elements, the mean coefficient near 300 K was typically 10% from the measured one, and nine in ten were within 27%."}, "notes": ["The phonons are frozen waves at 5 special wavevectors, in supercells of up to 8 atoms, with the crystal pulled and pushed by up to 0.8%.", "The modes and the stiffness are kept as at 0 K, so above 300 K a real crystal's coefficient usually rises further than these do.", "The full quasi-harmonic approximation, which lets the crystal soften as it swells, is no surer than the first order. Here it takes each frequency as a straight line in the strain, which raised its value by 1 to 8% in our test on seven cubic crystals.", "In our test, a finer set of wavevectors typically moved the Grüneisen parameter of a group of modes by under 0.1, but by up to 0.4, and its mean frequency by up to 6%.", "Left out are defects, melting and other changes of phase, and any anharmonicity beyond the modes' shift with strain.", "The electrons are smeared by 0.25 eV, which weakens any anomaly that comes from the Fermi surface.", "A mean coefficient is over the directions, and at one temperature unless a range is named. The bulk moduli are Reuss's bound. Those at 0 and 300 K are the static lattice's at those temperatures' volumes, so they have only the softening that comes from swelling. The modes are grouped by frequency, and their Grüneisen parameters are weighted by heat capacity. Those, the thermal pressures and any compliances are at the volume of 0 K with zero-point motion, and the mean coefficient is the thermal pressure over three times the modulus there."], "caution": "The crystal's structure or ground state is in some doubt; see the notes after the results.", "values": {"mean_linear_expansion_at_300_K_1e-6_per_K": 6.7, "mean_linear_expansion_by_temperature_1e-6_per_K": {"100 K": 2.7, "200 K": 5.4, "300 K": 6.7, "400 K": 7.4, "500 K": 7.7, "700 K": 8.1, "1000 K": 8.3, "1300 K": 8.4}, "mean_linear_expansion_from_300_to_1000_K_1e-6_per_K": 7.9, "fully_quasi_harmonic_expansion_at_300_K_1e-6_per_K": 6.9, "mean_gruneisen_parameter_at_300_K": 1.87, "mean_frequency_by_half_of_the_modes_cm-1": {"lower": 177, "upper": 476}, "gruneisen_parameter_by_half_of_the_modes": {"lower": 1.9, "upper": 1.9}, "part_of_mean_expansion_by_half_of_the_modes_1e-6_per_K": {"lower": 3.9, "upper": 2.8}, "thermal_pressure_at_300_K_MPa_per_K": 5.2, "zero_point_swelling_percent_of_volume": 0.59, "volume_at_300_K_Å3_per_atom": 12.17, "density_at_300_K_g_per_cm3": 7.18, "static_bulk_modulus_GPa": 262, "bulk_modulus_at_0_K_GPa": 257, "bulk_modulus_at_300_K_GPa": 254, "heat_capacity_at_constant_pressure_at_300_K_J_per_K_mol_atoms": 20.4, "specific_heat_at_300_K_J_per_g_K": 0.388, "electrons_part_of_heat_capacity_J_per_K_mol_atoms": 0.2}, "measured": ["The measured bulk modulus is 248 GPa (quoted by Friedrich et al., Materials, 2011).", "The measured heat capacity is 20.2 J/(K·mol of atoms), at 298 K (quoted by Ushakov et al., Materials, 2019).", "Measured: bulk modulus 248 GPa.", "Measured: density 7.09 g/cm³ (fcc).", "Measured: density 7.32 g/cm³ (cubic, 293 K).", "Measured: density 7.349 g/cm³ (NaCl type, X-ray density).", "Measured: heat capacity 9.65 cal/(mol K) (298.15 K, low-temperature calorimetry).", "Measured: heat capacity 40.4 J/(mol K) (B1, 298 K).", "Measured: heat capacity 40.38 J/(mol K) (NaCl type, 298.16 K).", "Measured: linear thermal expansion coefficient 7.2 10⁻⁶/K (B1 (NaCl)).", "Measured: linear thermal expansion coefficient 7.24 10⁻⁶/K (293 to 1373 K, 4.4% porosity).", "Measured: volume 11.99 Å³/atom (diffraction)."], "structure": {"cell": {"a": 4.586}, "sites": [["Zr", "4a", 0, 0, 0], ["N", "4b", 0.5, 0.5, 0.5]], "relaxed_in": "r²SCAN", "starting_structure": "a measured one from the Crystallography Open Database"}, "ground_state": {"method": "r²SCAN", "program": "dft", "energy_above_hull_meV_per_atom": 0, "magnetic_order": "none"}, "notes_on_the_results": {"notes": ["The wavevectors were chosen by the learned potentials PET-OMAD and PET-MAD, which give 6.2 and 6.9 × 10⁻⁶/K for the mean coefficient, on structures that the potentials relaxed and DFT didn't. In our tests such a set typically missed a denser one's mean coefficient by 1%, and one time in ten by 4%.", "No mode at these wavevectors has a negative Grüneisen parameter.", "In DFT the crystal passes our test of stability at the wavevectors that give these numbers, near the volume that zero-point motion gives it. It is stable throughout the zone in the learned potentials PET-OMAD, PET-MAD and PET-OMat, on structures that the potentials relaxed and DFT didn't.", "A separate calculation of its harmonic spectrum, by frozen waves, found no imaginary mode at its own wavevectors.", "The remaining notes are on the crystal's structure and ground state.", "Learned potentials relaxed some other structures of this formula and put them higher, and DFT didn't calculate them, so one may still be lower."]}, "run_times": {"this_property": ["The learned potential PET-OMAD, relaxation, and quasi-harmonic phonons in supercells (2-atom unit cell): 27 s on 4 vCPUs (AMD EPYC).", "The learned potential PET-MAD, relaxation, and quasi-harmonic phonons in supercells (2-atom unit cell): 26 s on 4 vCPUs (AMD EPYC).", "The learned potential PET-OMat, relaxation, and quasi-harmonic phonons in supercells (2-atom unit cell): 26 s on 4 vCPUs (AMD EPYC).", "r²SCAN single point, 18 runs: from 3 s (2 atoms, 21×21×21 k-mesh) to 45 s (8 atoms, 300 k-points) on 4 vCPUs (AMD EPYC), summing to 7.4 min.", "Together these used 35 vCPU-minutes."]}}